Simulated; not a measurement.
{"formula": "Ba5Sn2", "space_group": "Ibam", "property": "relaxed structure and formation energy", "method": {"name": "r²SCAN", "program": "dft", "known_error": "On alloys and other crystals with few anions or none in our tests, it missed measured formation enthalpies by 0.05 eV per atom and volumes by 1.5% on average. Its competing phases and elements may have used any of our builds. Put on one zero, their energies agreed within 0.13 meV per atom in nine of ten, but about one magnetic run in fifty ended in another state."}, "notes": ["A learned potential took the relaxation's first steps, and DFT finished it. No distortion of lower symmetry was looked for, except any that an order of spins or orbitals brings, so the crystal may be unstable against one.", "The values with spin–orbit coupling rest on a further run, with no atom moved and the spins started along c. All the others leave it out.", "The hull is built from a list of measured and predicted phases of these elements, in the same method. Most of those were relaxed by a learned potential and then loosely by DFT, which in a few left the potential's cell as it was.", "A label such as Ba1 counts that element's sites, in the structure's order.", "The formation energy is relative to bcc Ba and grey Sn.", "r²SCAN puts grey tin, the reference for Sn, about 0.1 eV per atom too far below white tin, the metal (against the real difference in Mehl et al., arXiv:2010.07168). So a metal's formation energy can be about 0.1 eV too high for each Sn atom, as our fit to measured intermetallics also finds, with a wide scatter. That changes its energy above the hull only where elemental Sn is a competing phase."], "caution": "Some of these results are doubtful; see the notes after them.", "values": {"formation_energy_eV_per_atom": -0.598, "energy_above_hull_meV_per_atom": 61, "cohesive_energy_eV_per_atom": 2.98, "band_gap_eV": 0.0, "states_at_fermi_level_per_eV_per_atom": 0.17, "unenhanced_sommerfeld_coefficient_mJ_per_K2_per_mol_of_atoms": 0.41, "density_g_per_cm3": 4.94, "volume_Å3_per_atom": 44.37, "magnetic_order": "antiferromagnetic", "kind_of_order_is_decided_in_this_method": true, "net_moment_μB_per_formula_unit": 0.0, "formation_energy_with_spin_orbit_eV_per_atom": -0.6, "band_gap_with_spin_orbit_eV": 0.0, "states_at_fermi_level_with_spin_orbit_per_eV_per_atom": 0.18, "dimensions_of_bonding": 3, "is_polar": false, "nearest_neighbours_Å": {"Ba–Sn": 3.58, "Ba–Ba": 3.86}, "neighbours": {"Ba1": "8 Ba (2 at 3.86, 2 at 3.89 and 4 at 4.05 Å) and 4 Sn at 3.91 Å [distorted cuboctahedron]", "Ba2": "4 Sn (2 at 3.68 and 2 at 3.77 Å) and 7 Ba (5 at 3.86 to 4.06 and 2 at 4.59 Å)", "Ba3": "4 Sn (1 at 3.58, 1 at 3.64 and 2 at 4.00 Å) and 11 Ba (5 at 3.94 to 4.06 and 6 at 4.59 to 4.81 Å)", "Sn": "10 Ba at 3.58 to 4.00 Å"}, "lowest_mixture_of_other_formulas": [{"formula": "Ba2Sn", "space_group": "Pnma", "share_of_atoms": 0.857, "formation_energy_eV_per_atom": -0.769, "structure_is_from": "the Materials Project"}, {"formula": "Ba", "share_of_atoms": 0.143}], "energy_above_that_mixture_meV_per_atom": 61}, "structure": {"cell": {"a": 9.454, "b": 17.031, "c": 7.716}, "sites": [["Ba", "4a", 0, 0, 0.25], ["Ba", "8g", 0, 0.2286, 0.25], ["Ba", "8j", 0.1517, 0.4207, 0], ["Sn", "8j", 0.2232, 0.6272, 0]], "relaxed_in": "r²SCAN", "before_relaxation": {"source": "a calculated one from the Alexandria database", "space_group": "Ibam", "cell": {"a": 9.193, "b": 17.496, "c": 7.816}, "sites": [["Ba", "4a", 0, 0, 0.25], ["Ba", "8g", 0, 0.234, 0.25], ["Ba", "8j", 0.1481, 0.4225, 0], ["Sn", "8j", 0.2335, 0.6242, 0]]}}, "notes_on_the_results": {"notes": ["The states at the Fermi level are averaged over about 0.1 eV. Its bands overlap so little that this average may be what gives it most of them, so they and the Sommerfeld coefficient are only rough.", "Another structure of this formula, one from Alexandria in space group C2/c, lies 8 meV per atom below the crystal. That structure has a formation energy of −0.606 eV per atom and 48.9 Å³ per atom, and is listed with 14 atoms in its primitive cell. On its own mesh of k-points, that structure's gap is zero in r²SCAN.", "DFT often gives a metal weak moments that the real one lacks, so this one's may not be real.", "It has no gap, as the valence and conduction bands overlap, by at least 0.09 eV.", "With spin–orbit coupling it has no gap, as the valence and conduction bands overlap by at least 0.09 eV. Without it there is none, as they overlap by at least 0.09 eV. The two overlaps come from different k-points, so a change in them needn't all be the coupling's."]}, "run_times": {"relaxation_and_ground_state": ["The learned potential PET-MAD, first guess at the structure, which DFT may not use (14 atoms): 13 s on 4 vCPUs (AMD EPYC).", "r²SCAN single point, 2 runs (14 atoms): 20 s (75 k-points, light settings) and 34 s (16 k-points, spin-polarised) on 4 vCPUs (Intel Xeon).", "r²SCAN single point, 10 runs (spin-polarised, light settings): from 13 s (14 atoms, 75 k-points) to 69 s (28 atoms, 64 k-points) on 16 vCPUs (Intel Xeon), summing to 5.2 min.", "r²SCAN relaxation, 5 runs (spin-polarised): from 17 s (14 atoms, 147 k-points, 2 steps) to 55 s (28 atoms, 36 k-points, 5 steps) on 16 vCPUs, summing to 3.2 min.", "r²SCAN single point with band energies, 2 runs (28 atoms, 80 k-points, spin-polarised): 59 s (bands at 14 k-points) and 1.7 min (bands at 72 k-points) on 16 vCPUs (Intel Xeon).", "r²SCAN single point with density of states (28 atoms, 18 k-points, 144-point k-mesh for the density of states, spin-polarised): 59 s on 16 vCPUs (Intel Xeon).", "r²SCAN+SOC single point with density of states (28 atoms, 18 k-points, 144-point k-mesh for the density of states): 3.5 min on 16 vCPUs (Intel Xeon).", "r²SCAN+SOC single point with band energies (28 atoms, 18 k-points, bands at 15 k-points): 3.0 min on 16 vCPUs (Intel Xeon).", "Together these used 5.0 vCPU-hours."]}}